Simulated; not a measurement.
{"formula": "Nd2Ru2O7", "space_group": "Fd-3m", "property": "lattice thermal conductivity", "of": {"temperature_K": 300}, "method": {"name": "the phonons' Boltzmann equation with three-phonon, four-phonon and isotope scattering but none by spins, and wave-like tunnelling between branches, on forces from r²SCAN", "program": "Our DFT code, phono3py 4.13 and FourPhonon 1.3, with our own scripts for the force constants", "known_error": "Our test against measurement left out runs that failed such a check."}, "notes": ["The crystal is taken as perfectly ordered, and any mixing of its elements on one kind of site, as in a solid solution, would usually lower the conductivity, and greatly if their masses differ widely.", "The 4f levels of Nd, which scatter phonons and hold heat in a real crystal, are left out.", "Wavevectors q are in the reciprocal axes of the conventional cell.", "Our tests of these vibrations against measurement had no crystal with a partly filled 4f shell in the core.", "The remaining notes are on the crystal's structure and ground state.", "Nd is calculated as trivalent, with its 4f electrons held in the core, so their moment and levels are left out. Its PAW file is pslibrary's, regenerated with an added f projector that was set by agreement with VASP.", "r²SCAN can choose the wrong magnetic order, or give one to a crystal that really has none."], "caution": "Some of these results are doubtful; see the notes after them.", "values": {"conductivity_W_per_m_K": null}, "structure": {"origin_choice": 2, "cell": {"a": 10.381}, "sites": [["Nd", "16c", 0, 0, 0], ["Ru", "16d", 0.5, 0.5, 0.5], ["O", "8a", 0.125, 0.125, 0.125], ["O", "48f", 0.4193, 0.125, 0.125]], "relaxed_in": "r²SCAN", "starting_structure": "a calculated one from the Materials Project"}, "ground_state": {"method": "r²SCAN", "program": "our DFT code", "energy_above_hull_meV_per_atom": 3, "magnetic_order_without_4f_moments": "antiferromagnetic", "kind_of_order_is_decided_in_this_method": false}, "notes_on_the_results": {"notes": ["The conductivity isn't settled, since the fitted force constants miss the cubic forces by 29.2%, where the limit is 25%. That is a failure of the fit, which in a magnet or a metal can come of the electrons changing their state as the atoms move.", "The solution itself came to 4.85 W/(m K), as a mean over directions. That and the figures below may be far off, and count as no values. The force constants were fitted to the forces in 18 randomly displaced supercells, without the long-range forces of Born charges, for which the crystal's gap in r²SCAN is too narrow.", "The forces are those of the antiferromagnetic state that was calculated, at 0 K. Its spins then have less symmetry than the crystal, so the fit averages the force constants over their domains, and misses the harmonic forces by 5.5%. Heat that the spins carry is left out, and so is their scattering of phonons. That scattering would lower the lattice's part, above all where the spins are disordered. In our test at 300 K, MnF₂, MnO and MnTe, and NiO and Fe₂O₃ with a U, came out at 0.7 to 1.4 times their measured conductivities, but Cr₂O₃ at 3.4 times.", "The heat capacity is 2.58 MJ/(m³ K). In displacements as large as classical thermal motion's, the cubic forces are 15% of the harmonic ones. The strongest bonds set that figure, which says little of a loosely held atom. Over all the modes, most of which carry little heat, the phonons' widths are on average 2.7% of their frequencies. Four-phonon collisions make 11% of the scattering of those that carry the heat.", "Half of the heat is carried by phonons below 58 cm⁻¹, and nine tenths below 207, in a spectrum that reaches 643. Half is carried by free paths of over 53 nm, in modes that hold 0.37% of the heat capacity. Half is carried by phonons that are faster than 3.2 km/s, and half by those that live longer than 12 ps. These medians follow whichever modes still carry the heat, so more scattering can raise them.", "By frequency, in steps of 50 cm⁻¹ from zero, the shares of the heat are 40, 36, 5, 7, 4, 3 and 1%, with 4% above 350. By branch, counted from the lowest at each wavevector, the first 6 carry 23, 20, 3, 9, 1 and 17%, and the other 60 together 28%.", "These are the 8 modes with the largest shares of the heat on this mesh of 343 wavevectors, each with its number of equivalent wavevectors, its frequency, speed and lifetime, and their joint share: branch 6 at q = (2/7, 0, 0), ×6, 58 cm⁻¹, 5.9 km/s, 30 ps, 10.5%; branch 1 at q = (1/7, 1/7, 1/7), ×8, 26 cm⁻¹, 3.2 km/s, 73 ps, 10.5%; branch 2 at q = (1/7, 1/7, 1/7), ×8, 26 cm⁻¹, 3.2 km/s, 73 ps, 10.5%; branch 4 at q = (1/7, 1/7, 1/7), ×8, 53 cm⁻¹, 6.2 km/s, 13 ps, 7.1%; branch 1 at q = (2/7, 2/7, 0), ×12, 40 cm⁻¹, 2.7 km/s, 47 ps, 5.7%; branch 6 at q = (2/7, 2/7, 0), ×12, 81 cm⁻¹, 5.2 km/s, 11 ps, 5.0%; branch 7 at q = (3/7, 1/7, 1/7), ×24, 92 cm⁻¹, 4.5 km/s, 6.7 ps, 4.1%; branch 1 at q = (3/7, 1/7, 1/7), ×24, 49 cm⁻¹, 2.8 km/s, 14 ps, 3.3%. The modes nearest Γ also stand for the longer waves that the mesh misses, so their shares, and those of the lowest frequencies, depend on the mesh.", "It would be 16% higher without four-phonon scattering, 1% higher with one isotope of each element, and the same by relaxation times. Tunnelling between modes gives 10% of it, or 0.49 W/(m K), which is left out of the shares of the heat above. Our own correction for the longest sound waves, which phono3py's mesh samples poorly, gives 18% of the conductivity. In grains of 100 nm, whose walls scatter every phonon, it is 3.08 W/(m K), or 64% as much. That includes 0.48 W/(m K) of tunnelling, which was calculated again with the walls' scattering added to the modes' widths. Of the heat in those grains, tunnelling aside, half is carried below 80 cm⁻¹ and nine tenths below 280, and the lowest three branches carry 34%. Tunnelling isn't calculated again for the mean values without four-phonon scattering and with one isotope of each element, but is held at 0.49 W/(m K).", "By the fitted force constants, the lowest optical mode at Γ is 48 cm⁻¹, with 98% of its kinetic energy on Nd; and the lowest mode of the waves that double the cell, at L, is 53 cm⁻¹, moving the atoms mostly across the wavevector, with 99% of its kinetic energy on Nd. A mode can be low because its atoms are heavy, so these shares needn't show which atom is held most loosely.", "A separate calculation of its harmonic spectrum, by frozen waves, found no imaginary mode at its own wavevectors.", "The remaining notes are on the crystal's structure and ground state.", "The magnetic order is undecided, since the states that were compared may fill their orbitals differently.", "In its magnetic order, a distortion shifts atoms by up to 0.02 Å, which is averaged out in the structure that is given.", "Without a U, the gap in r²SCAN of a compound with moments on an open d shell can be several times too narrow.", "The ground state leaves out spin–orbit coupling, which is strong on Ru, and can change or remove the moments, and with them the order and any gap."]}, "run_times": {"this_property": ["Drawing of randomly displaced supercells: 2 s on 4 vCPUs (AMD EPYC).", "Our DFT code, r²SCAN single point, 21 runs (spin-polarised): from 4.7 min (132 atoms, 16 k-points) to 21 min (132 atoms, 48 k-points) on 16 vCPUs (AMD EPYC), summing to 4.0 h.", "Our DFT code, r²SCAN single point (220 atoms, 20 k-points, spin-polarised): 16 min on 32 vCPUs (AMD EPYC).", "phono3py and FourPhonon, phonon Boltzmann transport with three-phonon scattering and randomly sampled four-phonon processes, after a fit of force constants to given forces (22 atoms, 343 three-phonon q-points): 90 s on 16 vCPUs (AMD EPYC).", "Together these used 73 vCPU-hours."]}}